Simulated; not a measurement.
{"formula": "Ti5Si4", "space_group": "P4_12_12", "property": "vacancy", "of": {"defect": "Ti vacancy", "site": ["Ti", "8b", 0.0041, 0.8507, 0.1219], "charge": 0}, "method": {"name": "r²SCAN supercell, relaxed in a fixed cell", "program": "dft", "known_error": "In 25 pure metals the vacancy's energy was 0.3 eV from the measured one on average and up to 1.1 eV off; no alloy or metallic compound was checked, and of magnetic compounds only two oxides, whose O vacancies were 0.3 and 0.9 eV too high."}, "notes": ["It is in a supercell of 72 atoms that repeats every 9.5 Å.", "In the compound the chemical potential of Ti is at most its element's, and wherever it is lower, the vacancy costs less by as much.", "An element's sites are numbered in the order in which the structure lists them."], "values": {"formation_energy_with_its_atom_put_in_its_element_eV": 3.06, "the_same_with_no_atom_moved_eV": 3.4, "element_as": "ω-Ti (space group P6/mmm, lower in r²SCAN than its usual form)", "change_of_net_moment_muB": 0.0}, "structure": {"cell": {"a": 6.684, "c": 12.157}, "sites": [["Ti", "4a", 0.1713, 0.1713, 0], ["Ti", "8b", 0.0028, 0.3458, 0.2178], ["Ti", "8b", 0.0041, 0.8507, 0.1219], ["Si", "8b", 0.0453, 0.3007, 0.8131], ["Si", "8b", 0.1427, 0.7946, 0.9227]], "relaxed_in": "r²SCAN", "starting_structure": "a calculated one from the Materials Project"}, "ground_state": {"method": "r²SCAN", "program": "dft", "energy_above_hull_meV_per_atom": 0, "magnetic_order": "none"}, "notes_on_the_results": {"notes": ["Of the sites that DFT relaxed, the cheapest is Ti3.", "Relaxing moves the nearest atoms: 6 Si by 0.04 to 0.17 Å inwards; 2 Ti by 0.01 Å inwards on average.", "A learned potential (PET-OMat) gave DFT its first guesses, and found no other low minimum by pushing the atoms around this vacancy. Also relaxed: Ti1, 0.40 eV higher (its largest move is Si's 0.08 Å); Ti2, 0.83 eV higher (its largest move is Si's 0.16 Å). That comparison is only on the relaxation's coarser k-points."]}, "run_times": {"this_property": ["The learned potential PET-OMat, relaxations of a supercell with a vacancy (71 atoms, 3 defect positions): 84 s on 16 vCPUs (AMD EPYC).", "r²SCAN relaxation in a fixed cell, 4 runs (3×3×3 k-mesh): from 79 s (72 atoms, 4 steps) to 2.0 min (71 atoms, 5 steps) on 16 vCPUs (AMD EPYC), summing to 7.2 min.", "r²SCAN single point, 11 runs: from 41 s (36 atoms, 300 k-points) to 4.4 min (71 atoms, 150 k-points) on 16 vCPUs (AMD EPYC), summing to 23 min.", "r²SCAN single point (36 atoms, 54 k-points): 30 s on 4 vCPUs (AMD EPYC).", "Together these used 8.5 vCPU-hours.", "Its runs, timed or not, include those on the perfect crystal, but not any shared ones behind its element's energy."]}}